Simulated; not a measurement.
{"material": "amorphous Mg₀.₈Ga₀.₂O₁.₁ on Si", "family": "amorphous insulators on silicon, germanium and other cubic channels", "design": {"channel": "Si", "host": "Mg", "guest": "Ga", "share": 0.2, "nitrogen": 0}, "what": "one periodic stack of amorphous Mg₀.₈Ga₀.₂O₁.₁ and Si(001), with two interfaces", "formula": "Ga14Mg56O93Si88", "method": "A stack is periodic, with two abrupt interfaces on Si(001), and has no native oxide, interlayer, hydrogen or fixed charge. The insulator has just enough extra anions to take the electrons of the faces' cut bonds. The insulator was melted and quenched between the faces by the learned potential PET-MAD, with every mass set to 25 u, under restraints that keep the channel whole, its back bonds free of anions, the anions apart and the film unpolarised. Then r²SCAN relaxed it for up to about eight steps at one k-point, with the channel's inner planes held, and lined up the two sides by the potentials at their atoms. The insulator's edges are medians over 6 cells of the glass alone, which PET-MAD quenched and r²SCAN relaxed. They are from PBE0 with 1/ε∞ of exact exchange, in one snapshot of PET-MAD's zero-point and 300 K vibrations. The channel's edges are HSE06's at r²SCAN's lattice, with the valence edge raised as spin–orbit coupling raises r²SCAN's. The code is our DFT code, but for the channel's lattice and spin–orbit shift and the glass's ε∞, which are VASP's.", "check_against_measurements": {"summary": "This method failed its check, against internal photoemission from one group on 12 channels and photoemission from seven groups on silicon. Between channels, a change in the insulator's conduction edge over the channel's valence edge was 0.68 eV off (root mean square), where 0.5 was allowed and predicting no change gives 0.70. A change of insulator was 0.69 eV off for electrons, against 0.64, and 0.87 for holes, against 0.92. Without silica, both were about twice as far off as predicting no change. Against internal photoemission, the conduction edges of insulators other than silica lay 0.5 eV too low on silicon, on average, and 0.5 eV too high on germanium. Barriers for holes were 0.7 eV too high on average, and Al₂O₃'s and HfO₂'s on silicon 0.9 to 2.3 eV too high. Nine of the alloy channels weren't compared, SiGe among them. The channel's gap, which the barrier for electrons subtracts, is unchecked, as are the density, the permittivity and the bonds.", "properties": {}}, "caveats": ["The potential feels no long-range field, and it sets where the ions near the interface end up, and so the interface's dipole. Melting eight pairs again in r²SCAN moved their mean barriers by up to 0.7 eV, and the standard errors leave that out.", "A stack has a gap if r²SCAN gives it over 0.3 eV at its one k-point. The others are averaged in, and the mean is unsound if they are the majority.", "By our own rule, a cell is partly crystallised if its cations' strongest Bragg peak is over half a perfect crystal's. Glassy ones have 0.15 to 0.4 of it, and some lie between.", "The hybrid's gaps of these glasses can miss those of real films by about 2 eV either way. Silica's is 9.9 eV against a measured 8.9 (Afanas'ev and Stesmans, 2000)."], "against_photoemission": "This very pair wasn't compared. In the check's MgO on Si, the insulator's conduction edge over the channel's valence edge is 0.80 eV below one group's measured value, and the barrier for holes is 0.31 eV above what follows from that group's gap of the insulator. This design may miss by another amount.", "this_stack": {"electron_barrier_ev": 0.879, "hole_barrier_ev": 3.341, "r2scan_gap_at_one_k_point_ev": 1.174}, "mean_of_all_stacks": {"electron_barrier_ev": 0.791, "hole_barrier_ev": 3.429, "percent_with_a_gap": 90.0}, "partly_crystallised": false, "strongest_bragg_peak_of_the_cations": 0.274, "mean_atom_of_the_channel_faces": {"bonds_to_insulator_anions": 2.062, "bonds_to_insulator_cations": 0.25, "bonds_along_the_face": 0.0, "share_with_under_four_bonds": 0.0}, "largest_force_left_ev_angstrom": 0.162, "quench_ps": 13.8, "structure_from_learned_potential": {"lattice_angstrom": [[10.88, 0.0, 0.0], [0.0, 10.88, 0.0], [0.0, 0.0, 32.903]], "sites_fractional": [["Si", 0.0431, 0.0298, 0.4167], ["Si", 0.2288, 0.2576, 0.4147], ["Si", 0.9781, 0.4745, 0.4164], ["Si", 0.2738, 0.7563, 0.407], ["Si", 0.4777, 0.981, 0.4081], ["Si", 0.7815, 0.2573, 0.4146], ["Si", 0.5111, 0.528, 0.4187], ["Si", 0.7202, 0.7394, 0.4189], ["Si", 0.1155, 0.3786, 0.3701], ["Si", 0.3731, 0.1398, 0.3742], ["Si", 0.1234, 0.8734, 0.3739], ["Si", 0.3833, 0.6183, 0.3683], ["Si", 0.6262, 0.3752, 0.3793], ["Si", 0.8886, 0.123, 0.3723], ["Si", 0.6265, 0.874, 0.3709], ["Si", 0.8678, 0.6248, 0.3783], ["Si", 0.0016, 0.2494, 0.3288], ["Si", 0.2507, 0.0035, 0.3322], ["Si", 0.9936, 0.7482, 0.3337], ["Si", 0.2486, 0.4974, 0.3301], ["Si", 0.504, 0.2556, 0.333], ["Si", 0.7548, 0.0008, 0.3316], ["Si", 0.5028, 0.7506, 0.3288], ["Si", 0.747, 0.5004, 0.3338], ["Si", 0.125, 0.125, 0.2893], ["Si", 0.375, 0.375, 0.2893], ["Si", 0.125, 0.625, 0.2893], ["Si", 0.375, 0.875, 0.2893], ["Si", 0.625, 0.125, 0.2893], ["Si", 0.875, 0.375, 0.2893], ["Si", 0.625, 0.625, 0.2893], ["Si", 0.875, 0.875, 0.2893], ["Si", 0.0, 0.0, 0.248], ["Si", 0.25, 0.25, 0.248], ["Si", 0.0, 0.5, 0.248], ["Si", 0.25, 0.75, 0.248], ["Si", 0.5, 0.0, 0.248], ["Si", 0.75, 0.25, 0.248], ["Si", 0.5, 0.5, 0.248], ["Si", 0.75, 0.75, 0.248], ["Si", 0.125, 0.375, 0.2067], ["Si", 0.375, 0.125, 0.2067], ["Si", 0.125, 0.875, 0.2067], ["Si", 0.375, 0.625, 0.2067], ["Si", 0.625, 0.375, 0.2067], ["Si", 0.875, 0.125, 0.2067], ["Si", 0.625, 0.875, 0.2067], ["Si", 0.875, 0.625, 0.2067], ["Si", 0.0, 0.25, 0.1653], ["Si", 0.25, 0.0, 0.1653], ["Si", 0.0, 0.75, 0.1653], ["Si", 0.25, 0.5, 0.1653], ["Si", 0.5, 0.25, 0.1653], ["Si", 0.75, 0.0, 0.1653], ["Si", 0.5, 0.75, 0.1653], ["Si", 0.75, 0.5, 0.1653], ["Si", 0.125, 0.125, 0.124], ["Si", 0.375, 0.375, 0.124], ["Si", 0.125, 0.625, 0.124], ["Si", 0.375, 0.875, 0.124], ["Si", 0.625, 0.125, 0.124], ["Si", 0.875, 0.375, 0.124], ["Si", 0.625, 0.625, 0.124], ["Si", 0.875, 0.875, 0.124], ["Si", 0.9955, 0.0041, 0.0831], ["Si", 0.2471, 0.255, 0.0827], ["Si", 0.9986, 0.5014, 0.0814], ["Si", 0.2502, 0.7504, 0.0814], ["Si", 0.4951, 0.0059, 0.0819], ["Si", 0.7493, 0.2543, 0.0795], ["Si", 0.5042, 0.4974, 0.0818], ["Si", 0.7465, 0.7563, 0.083], ["Si", 0.1277, 0.3839, 0.0385], ["Si", 0.3834, 0.1459, 0.042], ["Si", 0.1178, 0.8782, 0.0421], ["Si", 0.3865, 0.6287, 0.0408], ["Si", 0.6218, 0.3755, 0.0354], ["Si", 0.8866, 0.138, 0.0384], ["Si", 0.6278, 0.8871, 0.0404], ["Si", 0.8742, 0.6335, 0.0423], ["Si", 0.0388, 0.2363, 0.9939], ["Si", 0.2373, 0.0264, 0.009], ["Si", 0.9729, 0.773, 0.9984], ["Si", 0.2726, 0.4943, 0.999], ["Si", 0.4838, 0.2935, 0.9822], ["Si", 0.7725, 0.9992, 0.0003], ["Si", 0.5303, 0.7409, 0.9985], ["Si", 0.7365, 0.5308, 0.0003], ["O", 0.5118, 0.9865, 0.4566], ["O", 0.7311, 0.3957, 0.7217], ["O", 0.0812, 0.1125, 0.7818], ["Mg", 0.7108, 0.3449, 0.8539], ["Mg", 0.9737, 0.2508, 0.8002], ["O", 0.7519, 0.8227, 0.4606], ["Mg", 0.5048, 0.4892, 0.5982], ["Mg", 0.4557, 0.7841, 0.5782], ["Mg", 0.6012, 0.1146, 0.4825], ["O", 0.5363, 0.2672, 0.8629], ["O", 0.2357, 0.1422, 0.6125], ["Ga", 0.6206, 0.8749, 0.8713], ["O", 0.91, 0.395, 0.6573], ["Mg", 0.1072, 0.6343, 0.9199], ["O", 0.4595, 0.3836, 0.7284], ["O", 0.1525, 0.1346, 0.9836], ["O", 0.6704, 0.429, 0.6224], ["Mg", 0.015, 0.7084, 0.7479], ["Mg", 0.261, 0.6948, 0.6318], ["O", 0.9936, 0.0637, 0.6883], ["O", 0.7634, 0.8075, 0.8945], ["Mg", 0.5012, 0.7173, 0.663], ["O", 0.6173, 0.636, 0.4367], ["O", 0.4054, 0.88, 0.7567], ["O", 0.0823, 0.943, 0.556], ["Mg", 0.2951, 0.7631, 0.9598], ["O", 0.2911, 0.9368, 0.9742], ["Ga", 0.4431, 0.3763, 0.8957], ["O", 0.3503, 0.3731, 0.9818], ["O", 0.243, 0.9102, 0.5001], ["Mg", 0.6109, 0.5354, 0.9256], ["O", 0.4287, 0.6382, 0.6111], ["O", 0.0291, 0.879, 0.6335], ["O", 0.2482, 0.3796, 0.7858], ["Mg", 0.4348, 0.989, 0.9417], ["O", 0.1009, 0.6092, 0.6283], ["Mg", 0.1995, 0.1978, 0.9238], ["O", 0.7164, 0.5258, 0.877], ["O", 0.7948, 0.5051, 0.9553], ["Mg", 0.7184, 0.0832, 0.7939], ["Ga", 0.5543, 0.3267, 0.5385], ["Mg", 0.0832, 0.2125, 0.5759], ["Mg", 0.3721, 0.49, 0.6829], ["O", 0.4369, 0.6126, 0.7884], ["O", 0.676, 0.6989, 0.7761], ["O", 0.7987, 0.2576, 0.8991], ["Mg", 0.0851, 0.4439, 0.7495], ["Mg", 0.7629, 0.095, 0.5675], ["O", 0.4978, 0.2429, 0.4954], ["Mg", 0.8941, 0.402, 0.9196], ["Mg", 0.0337, 0.9277, 0.7886], ["Mg", 0.5854, 0.5852, 0.8363], ["O", 0.7924, 0.6714, 0.6267], ["O", 0.3719, 0.8725, 0.4136], ["Ga", 0.1252, 0.0291, 0.5076], ["Ga", 0.1797, 0.7966, 0.5377], ["O", 0.8779, 0.3652, 0.4299], ["O", 0.2594, 0.9356, 0.6582], ["Mg", 0.9515, 0.1619, 0.8957], ["O", 0.0167, 0.9988, 0.9097], ["Mg", 0.0946, 0.155, 0.7256], ["O", 0.7537, 0.04, 0.9532], ["O", 0.5084, 0.7581, 0.8527], ["O", 0.1665, 0.1811, 0.5236], ["Mg", 0.0857, 0.442, 0.6522], ["O", 0.3384, 0.6698, 0.6863], ["O", 0.9026, 0.6641, 0.7047], ["Mg", 0.7931, 0.822, 0.7999], ["O", 0.7205, 0.7477, 0.5551], ["Mg", 0.7498, 0.5218, 0.6691], ["O", 0.7565, 0.1623, 0.6905], ["O", 0.2771, 0.8216, 0.5843], ["O", 0.6551, 0.9299, 0.8194], ["Mg", 0.3884, 0.8509, 0.4752], ["Ga", 0.1655, 0.9314, 0.8912], ["O", 0.9841, 0.2951, 0.7362], ["Mg", 0.4064, 0.0548, 0.7624], ["O", 0.5485, 0.3725, 0.9426], ["O", 0.2581, 0.3369, 0.4545], ["Mg", 0.8396, 0.3445, 0.6029], ["O", 0.2882, 0.3215, 0.893], ["O", 0.2847, 0.1531, 0.7211], ["O", 0.6099, 0.6156, 0.6954], ["O", 0.2246, 0.5893, 0.9635], ["O", 0.4735, 0.7956, 0.9565], ["O", 0.902, 0.4741, 0.5684], ["O", 0.5647, 0.1528, 0.7662], ["O", 0.9585, 0.7471, 0.8042], ["O", 0.1526, 0.9456, 0.836], ["Mg", 0.5749, 0.2704, 0.6287], ["O", 0.7137, 0.004, 0.5164], ["Mg", 0.6511, 0.1587, 0.9214], ["Ga", 0.1779, 0.9484, 0.6078], ["Ga", 0.8571, 0.2961, 0.699], ["O", 0.9832, 0.5441, 0.8897], ["Mg", 0.8223, 0.9991, 0.4674], ["Ga", 0.1865, 0.1085, 0.8248], ["O", 0.7643, 0.9773, 0.6121], ["O", 0.5573, 0.8503, 0.624], ["O", 0.5053, 0.7759, 0.5153], ["O", 0.2254, 0.7725, 0.9041], ["O", 0.9144, 0.1743, 0.5916], ["O", 0.9856, 0.7363, 0.9501], ["Mg", 0.1021, 0.9226, 0.6863], ["Mg", 0.924, 0.0351, 0.6328], ["O", 0.9729, 0.4454, 0.799], ["O", 0.1627, 0.6327, 0.5309], ["O", 0.0005, 0.999, 0.465], ["O", 0.7967, 0.2441, 0.8095], ["Mg", 0.4284, 0.1135, 0.8663], ["O", 0.8701, 0.8836, 0.991], ["Mg", 0.8339, 0.6424, 0.9014], ["O", 0.6431, 0.2276, 0.5736], ["O", 0.1467, 0.1336, 0.427], ["Ga", 0.6674, 0.8399, 0.5126], ["O", 0.4643, 0.5398, 0.8863], ["O", 0.7458, 0.1596, 0.4509], ["Mg", 0.6337, 0.9992, 0.6582], ["O", 0.7238, 0.8934, 0.6943], ["O", 0.4404, 0.51, 0.4614], ["Mg", 0.5749, 0.5363, 0.7503], ["O", 0.1425, 0.3734, 0.598], ["O", 0.6245, 0.6281, 0.9822], ["Mg", 0.0689, 0.5322, 0.572], ["Mg", 0.9594, 0.7075, 0.6481], ["Ga", 0.2826, 0.5539, 0.7919], ["O", 0.0837, 0.2241, 0.8558], ["O", 0.2885, 0.0526, 0.9011], ["Mg", 0.2813, 0.7689, 0.7341], ["Ga", 0.3057, 0.3157, 0.7348], ["Mg", 0.511, 0.2896, 0.8009], ["O", 0.4145, 0.3719, 0.637], ["O", 0.5525, 0.0123, 0.8959], ["Mg", 0.8372, 0.0125, 0.7161], ["Mg", 0.5391, 0.5988, 0.4996], ["O", 0.857, 0.9756, 0.7731], ["O", 0.052, 0.5298, 0.4529], ["Mg", 0.8748, 0.9044, 0.9286], ["O", 0.518, 0.1392, 0.6651], ["O", 0.2727, 0.7079, 0.4533], ["Mg", 0.6002, 0.2411, 0.7154], ["O", 0.4937, 0.1602, 0.9586], ["O", 0.5983, 0.4941, 0.5433], ["O", 0.204, 0.4071, 0.6991], ["Mg", 0.3408, 0.0949, 0.6642], ["O", 0.2111, 0.5662, 0.844], ["Ga", 0.7208, 0.8138, 0.6092], ["Mg", 0.3191, 0.2677, 0.5048], ["Mg", 0.185, 0.3795, 0.8482], ["Mg", 0.3516, 0.6757, 0.8693], ["Mg", 0.7567, 0.5702, 0.5742], ["Mg", 0.7344, 0.7325, 0.7178], ["Mg", 0.0187, 0.5934, 0.8303], ["Ga", 0.2974, 0.3059, 0.6024], ["O", 0.6257, 0.4349, 0.8022], ["Mg", 0.21, 0.5545, 0.4755], ["O", 0.3497, 0.1413, 0.8139], ["O", 0.3859, 0.351, 0.5566], ["O", 0.0182, 0.2765, 0.9454], ["O", 0.1156, 0.854, 0.7385], ["Mg", 0.5237, 0.7982, 0.791], ["O", 0.1651, 0.6108, 0.7571], ["Mg", 0.795, 0.4058, 0.7782]]}, "structure_after_r2scan": {"lattice_angstrom": [[10.88, 0.0, 0.0], [0.0, 10.88, 0.0], [0.0, 0.0, 32.903]], "sites_fractional": [["Si", 0.0426, 0.0297, 0.4166], ["Si", 0.2267, 0.2582, 0.4148], ["Si", 0.9729, 0.4752, 0.4156], ["Si", 0.273, 0.7538, 0.4069], ["Si", 0.4756, 0.9792, 0.4083], ["Si", 0.7804, 0.2565, 0.4142], ["Si", 0.5131, 0.5254, 0.4177], ["Si", 0.718, 0.7395, 0.4174], ["Si", 0.1135, 0.3795, 0.3705], ["Si", 0.3727, 0.1404, 0.3751], ["Si", 0.1231, 0.8726, 0.3743], ["Si", 0.3827, 0.6166, 0.3682], ["Si", 0.6262, 0.3734, 0.3788], ["Si", 0.8879, 0.1228, 0.3722], ["Si", 0.6245, 0.8756, 0.3706], ["Si", 0.8662, 0.6263, 0.3777], ["Si", 0.0021, 0.2493, 0.3287], ["Si", 0.2508, 0.0034, 0.3325], ["Si", 0.9939, 0.7483, 0.3333], ["Si", 0.2476, 0.4964, 0.3299], ["Si", 0.5031, 0.2542, 0.3327], ["Si", 0.7548, 0.0008, 0.3313], ["Si", 0.5018, 0.7498, 0.3287], ["Si", 0.7467, 0.5001, 0.3334], ["Si", 0.125, 0.125, 0.2893], ["Si", 0.375, 0.375, 0.2893], ["Si", 0.125, 0.625, 0.2893], ["Si", 0.375, 0.875, 0.2893], ["Si", 0.625, 0.125, 0.2893], ["Si", 0.875, 0.375, 0.2893], ["Si", 0.625, 0.625, 0.2893], ["Si", 0.875, 0.875, 0.2893], ["Si", 0.0, 0.0, 0.248], ["Si", 0.25, 0.25, 0.248], ["Si", 0.0, 0.5, 0.248], ["Si", 0.25, 0.75, 0.248], ["Si", 0.5, 0.0, 0.248], ["Si", 0.75, 0.25, 0.248], ["Si", 0.5, 0.5, 0.248], ["Si", 0.75, 0.75, 0.248], ["Si", 0.125, 0.375, 0.2067], ["Si", 0.375, 0.125, 0.2067], ["Si", 0.125, 0.875, 0.2067], ["Si", 0.375, 0.625, 0.2067], ["Si", 0.625, 0.375, 0.2067], ["Si", 0.875, 0.125, 0.2067], ["Si", 0.625, 0.875, 0.2067], ["Si", 0.875, 0.625, 0.2067], ["Si", 0.0, 0.25, 0.1653], ["Si", 0.25, 0.0, 0.1653], ["Si", 0.0, 0.75, 0.1653], ["Si", 0.25, 0.5, 0.1653], ["Si", 0.5, 0.25, 0.1653], ["Si", 0.75, 0.0, 0.1653], ["Si", 0.5, 0.75, 0.1653], ["Si", 0.75, 0.5, 0.1653], ["Si", 0.125, 0.125, 0.124], ["Si", 0.375, 0.375, 0.124], ["Si", 0.125, 0.625, 0.124], ["Si", 0.375, 0.875, 0.124], ["Si", 0.625, 0.125, 0.124], ["Si", 0.875, 0.375, 0.124], ["Si", 0.625, 0.625, 0.124], ["Si", 0.875, 0.875, 0.124], ["Si", 0.9956, 0.0024, 0.0833], ["Si", 0.2483, 0.2523, 0.0826], ["Si", 0.9995, 0.499, 0.0818], ["Si", 0.2508, 0.7486, 0.0818], ["Si", 0.4957, 0.0044, 0.0819], ["Si", 0.7498, 0.2526, 0.0799], ["Si", 0.5056, 0.4952, 0.0818], ["Si", 0.747, 0.7551, 0.083], ["Si", 0.1263, 0.3794, 0.0387], ["Si", 0.3825, 0.1411, 0.0412], ["Si", 0.1168, 0.8736, 0.043], ["Si", 0.3841, 0.6247, 0.0413], ["Si", 0.6223, 0.3705, 0.0354], ["Si", 0.8844, 0.1339, 0.0383], ["Si", 0.6252, 0.883, 0.04], ["Si", 0.8736, 0.6289, 0.0429], ["Si", 0.0386, 0.2291, 0.9945], ["Si", 0.236, 0.0185, 0.0096], ["Si", 0.9729, 0.7679, 1.0], ["Si", 0.2733, 0.4858, 0.9996], ["Si", 0.4825, 0.2792, 0.9846], ["Si", 0.7721, 0.9926, 0.0004], ["Si", 0.528, 0.7339, 0.9988], ["Si", 0.7356, 0.526, 0.001], ["O", 0.5112, 0.9833, 0.4568], ["O", 0.7284, 0.3822, 0.7221], ["O", 0.0788, 0.0979, 0.7818], ["Mg", 0.7082, 0.3304, 0.8543], ["Mg", 0.9712, 0.236, 0.8006], ["O", 0.7523, 0.8194, 0.4598], ["Mg", 0.5056, 0.4808, 0.5989], ["Mg", 0.4553, 0.7764, 0.5785], ["Mg", 0.6015, 0.1112, 0.4827], ["O", 0.5343, 0.2515, 0.8637], ["O", 0.2376, 0.1352, 0.6122], ["Ga", 0.6177, 0.8597, 0.8724], ["O", 0.9094, 0.3825, 0.6578], ["Mg", 0.104, 0.6229, 0.9212], ["O", 0.4571, 0.3698, 0.7294], ["O", 0.1511, 0.1268, 0.984], ["O", 0.6699, 0.4166, 0.6232], ["Mg", 0.0118, 0.6932, 0.7483], ["Mg", 0.2604, 0.6811, 0.6314], ["O", 0.9928, 0.0506, 0.6883], ["O", 0.7619, 0.7944, 0.8955], ["Mg", 0.4998, 0.7071, 0.6634], ["O", 0.6169, 0.6352, 0.4351], ["O", 0.4022, 0.8647, 0.7578], ["O", 0.0819, 0.9348, 0.5558], ["Mg", 0.2919, 0.7536, 0.9606], ["O", 0.29, 0.9281, 0.9748], ["Ga", 0.4415, 0.3593, 0.8976], ["O", 0.3514, 0.3657, 0.9826], ["O", 0.2421, 0.9024, 0.4995], ["Mg", 0.6076, 0.5208, 0.9264], ["O", 0.4295, 0.6302, 0.6111], ["O", 0.0279, 0.8668, 0.6333], ["O", 0.2426, 0.3644, 0.7861], ["Mg", 0.4342, 0.9776, 0.9425], ["O", 0.0994, 0.5981, 0.629], ["Mg", 0.1974, 0.1825, 0.9239], ["O", 0.7131, 0.5106, 0.8776], ["O", 0.7924, 0.498, 0.9558], ["Mg", 0.7154, 0.0675, 0.7944], ["Ga", 0.5527, 0.3202, 0.5386], ["Mg", 0.0837, 0.2035, 0.576], ["Mg", 0.3713, 0.4783, 0.6843], ["O", 0.4336, 0.5961, 0.7892], ["O", 0.6727, 0.6842, 0.7766], ["O", 0.7962, 0.2456, 0.8995], ["Mg", 0.0827, 0.4298, 0.7501], ["Mg", 0.762, 0.0872, 0.5677], ["O", 0.496, 0.2387, 0.4951], ["Mg", 0.8893, 0.3902, 0.9205], ["Mg", 0.0318, 0.9125, 0.7887], ["Mg", 0.5814, 0.5686, 0.8372], ["O", 0.7901, 0.6616, 0.6266], ["O", 0.3704, 0.8703, 0.414], ["Ga", 0.1261, 0.0226, 0.5075], ["Ga", 0.1782, 0.7884, 0.5369], ["O", 0.874, 0.3657, 0.4299], ["O", 0.2586, 0.9267, 0.6579], ["Mg", 0.9486, 0.1502, 0.8965], ["O", 0.0157, 0.9875, 0.9099], ["Mg", 0.0928, 0.1423, 0.7258], ["O", 0.7533, 0.0314, 0.9531], ["O", 0.5062, 0.7417, 0.8538], ["O", 0.1681, 0.1742, 0.5237], ["Mg", 0.0848, 0.4302, 0.6526], ["O", 0.3363, 0.6581, 0.6864], ["O", 0.8984, 0.6487, 0.705], ["Mg", 0.7905, 0.8064, 0.8007], ["O", 0.7225, 0.742, 0.5546], ["Mg", 0.7482, 0.5097, 0.67], ["O", 0.7551, 0.1483, 0.6913], ["O", 0.2754, 0.81, 0.5839], ["O", 0.6526, 0.9144, 0.8203], ["Mg", 0.3897, 0.8452, 0.4751], ["Ga", 0.1638, 0.9181, 0.8914], ["O", 0.9816, 0.2815, 0.7366], ["Mg", 0.404, 0.04, 0.7627], ["O", 0.5481, 0.358, 0.9438], ["O", 0.2537, 0.3378, 0.4551], ["Mg", 0.8396, 0.3366, 0.6033], ["O", 0.2865, 0.3056, 0.8937], ["O", 0.2829, 0.1398, 0.7214], ["O", 0.6062, 0.6024, 0.6959], ["O", 0.2258, 0.5778, 0.9631], ["O", 0.4712, 0.7855, 0.9562], ["O", 0.9012, 0.4658, 0.5689], ["O", 0.5622, 0.1383, 0.7665], ["O", 0.9562, 0.7321, 0.8046], ["O", 0.1503, 0.9311, 0.8362], ["Mg", 0.5728, 0.2602, 0.6288], ["O", 0.7145, 0.9988, 0.516], ["Mg", 0.648, 0.1477, 0.9215], ["Ga", 0.1765, 0.9353, 0.6077], ["Ga", 0.855, 0.2832, 0.6993], ["O", 0.9795, 0.5339, 0.8909], ["Mg", 0.8213, 0.9962, 0.4663], ["Ga", 0.1836, 0.0942, 0.825], ["O", 0.764, 0.9689, 0.6122], ["O", 0.5573, 0.8409, 0.6244], ["O", 0.5066, 0.7702, 0.5153], ["O", 0.2229, 0.7598, 0.9046], ["O", 0.9142, 0.1654, 0.5916], ["O", 0.9893, 0.7292, 0.9521], ["Mg", 0.1023, 0.9102, 0.6862], ["Mg", 0.9239, 0.025, 0.6327], ["O", 0.9694, 0.4316, 0.7995], ["O", 0.1602, 0.6245, 0.5308], ["O", 0.0003, 0.9962, 0.4648], ["O", 0.7941, 0.2286, 0.8098], ["Mg", 0.4264, 0.098, 0.8664], ["O", 0.8701, 0.8775, 0.9916], ["Mg", 0.8284, 0.6283, 0.9023], ["O", 0.6385, 0.217, 0.5733], ["O", 0.1459, 0.1334, 0.4273], ["Ga", 0.6696, 0.8341, 0.5121], ["O", 0.4613, 0.5227, 0.8868], ["O", 0.7449, 0.1587, 0.4506], ["Mg", 0.6345, 0.9902, 0.6589], ["O", 0.7223, 0.8804, 0.6945], ["O", 0.4469, 0.5015, 0.4608], ["Mg", 0.5727, 0.5223, 0.751], ["O", 0.1417, 0.3648, 0.5979], ["O", 0.6226, 0.6213, 0.9829], ["Mg", 0.0676, 0.5236, 0.5724], ["Mg", 0.9568, 0.6954, 0.6486], ["Ga", 0.2791, 0.5382, 0.7927], ["O", 0.0813, 0.21, 0.856], ["O", 0.287, 0.0384, 0.9013], ["Mg", 0.2783, 0.7542, 0.7347], ["Ga", 0.3033, 0.302, 0.7355], ["Mg", 0.5094, 0.2744, 0.8015], ["O", 0.4135, 0.364, 0.6374], ["O", 0.5504, 0.9985, 0.8962], ["Mg", 0.8368, 0.9986, 0.7166], ["Mg", 0.5403, 0.5921, 0.4998], ["O", 0.8546, 0.9599, 0.7736], ["O", 0.0453, 0.531, 0.4527], ["Mg", 0.8746, 0.8923, 0.9293], ["O", 0.5167, 0.1293, 0.6654], ["O", 0.2732, 0.7012, 0.4529], ["Mg", 0.598, 0.2279, 0.7159], ["O", 0.4922, 0.1479, 0.9589], ["O", 0.5988, 0.4872, 0.5437], ["O", 0.2024, 0.3937, 0.6996], ["Mg", 0.3391, 0.0861, 0.6639], ["O", 0.2084, 0.5503, 0.8447], ["Ga", 0.7204, 0.8052, 0.6092], ["Mg", 0.3183, 0.2647, 0.5047], ["Mg", 0.1836, 0.3646, 0.8493], ["Mg", 0.3492, 0.6592, 0.8709], ["Mg", 0.7575, 0.5633, 0.5735], ["Mg", 0.7306, 0.7197, 0.7184], ["Mg", 0.0152, 0.5788, 0.8313], ["Ga", 0.297, 0.2987, 0.6024], ["O", 0.6232, 0.4198, 0.8027], ["Mg", 0.2043, 0.5486, 0.4745], ["O", 0.3469, 0.1268, 0.814], ["O", 0.3855, 0.3455, 0.5569], ["O", 0.015, 0.2669, 0.9458], ["O", 0.1124, 0.8387, 0.7382], ["Mg", 0.5202, 0.7827, 0.7923], ["O", 0.1631, 0.5965, 0.7575], ["Mg", 0.7923, 0.3909, 0.7787]]}, "definitions": "The barrier for holes is the channel's valence edge less the insulator's, and that for electrons is the insulator's conduction edge less the channel's. By our own rule, the glass's valence edge passes over one filled level for every 20 anions, which in oxides usually puts it 0.2 to 0.7 eV under the highest, and with nitrogen can put it further. Its conduction edge passes over up to as many empty levels that are spread over fewer than ten atoms.", "run_times": ["r²SCAN and HSE06 on the channel's crystal in our DFT code (8 atoms): 26 s on 16 vCPUs (Intel Xeon).", "melt, quench and vibrations of the glass with PET-MAD, 6 runs (126 atoms): 2,726 to 3,379 s each on 4 vCPUs (AMD EPYC).", "r²SCAN relaxation of the glass in our DFT code, 6 runs (126 atoms): 96 to 227 s each on 16 vCPUs (AMD EPYC).", "levels of the glass in our DFT code, once with HSE06 and twice with dielectric-dependent PBE0, 6 runs (126 atoms): 321 to 551 s each on 16 vCPUs (AMD EPYC).", "melt and quench of the insulator on the channel with PET-MAD, 10 runs (251 atoms): 647 to 2,565 s each on 16 vCPUs (AMD EPYC, Intel Xeon).", "r²SCAN relaxation of the stack in our DFT code, 10 runs (251 atoms): 92 to 632 s each on 16 vCPUs (AMD EPYC, Intel Xeon)."]}